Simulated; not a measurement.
{"formula": "UFe4Al8", "space_group": "I4/mmm", "property": "relaxed structure and formation energy", "method": {"name": "r²SCAN", "program": "dft", "known_error": "On compounds of Pa to Cm in our tests, with or without rVV10, it missed over 50 measured formation enthalpies by 0.07 to 0.08 eV per atom and 147 volumes by 2.2% on average."}, "notes": ["A learned potential took the relaxation's first steps, and DFT finished it. No distortion of lower symmetry was looked for, except any that an order of spins or orbitals brings, so the crystal may be unstable against one.", "The values with spin–orbit coupling rest on a further run, with no atom moved and the spins started along c. All the others leave it out. With Pa to Cm we haven't tested the coupling's effect on the formation energy, which can differ much between functionals.", "The hull is built from a list of measured and predicted phases of these elements, in the same method. Most of those were relaxed by a learned potential and then loosely by DFT, which in a few left the potential's cell as it was.", "In our tests the cohesive energies of 22 transition metals missed by 0.4 eV per atom on average, and a compound carries its elements' errors in proportion.", "In our tests the cohesive energies of Th to Cm missed by up to 1 eV per atom.", "The states at the Fermi level are averaged over about 0.1 eV.", "A label such as Al1 counts that element's sites, in the structure's order.", "Our list of phases has no other structure of this formula, so none was compared.", "r²SCAN puts the magnetic metals Cr, Fe and Co too low in energy beside many of their compounds, so one that has been made can seem unstable, most of all where that element is among its competing phases. In our tests, the formation energies of CoSb, Co₂P, Zr₂Co, HfCo₂, FeGe, FeSi and Cr₃Si lay about 0.1 to 0.2 eV per atom above measured ones, but those of Pt's alloys with Cr or Fe (CrPt₃, FePt, FePt₃ and Fe₃Pt) lay about as far below.", "A partly filled 5f shell has several states in r²SCAN, and a calculation can end in one that is up to 0.1 eV per atom above the lowest, with another gap and another ranking of the magnetic orders. In our tests, r²SCAN's volumes for metals with moments on uranium ran from 4% too small to 7% too large.", "The moments on uranium are the spins alone, without the orbital moment, which opposes the spin and is usually as large or larger. The real moments on uranium, and their order, may be quite different, and in many such metals they vanish.", "Uranium has no stable isotope, so this crystal is radioactive.", "DFT can miss strong correlation in the 5f bands of uranium, so the real states at the Fermi level may be quite different.", "r²SCAN can give a metal moments that are too large, or that the real one lacks, and can choose the wrong order."], "caution": "Some of these results are doubtful; see the notes after them.", "values": {"formation_energy_eV_per_atom": -0.309, "energy_above_hull_meV_per_atom": 0, "cohesive_energy_eV_per_atom": 4.38, "band_gap_eV": 0.0, "states_at_fermi_level_per_eV_per_atom": 0.53, "unenhanced_sommerfeld_coefficient_mJ_per_K2_per_mol_of_atoms": 1.25, "density_g_per_cm3": 5.88, "volume_Å3_per_atom": 14.71, "magnetic_order": "ferrimagnetic", "kind_of_order_is_decided_in_this_method": false, "net_moment_μB_per_formula_unit": 2.08, "formation_energy_with_spin_orbit_eV_per_atom": -0.313, "band_gap_with_spin_orbit_eV": 0.0, "states_at_fermi_level_with_spin_orbit_per_eV_per_atom": 0.55, "dimensions_of_bonding": 3, "is_polar": false, "nearest_neighbours_Å": {"Fe–Fe": 2.49, "Fe–Al": 2.53, "U–Al": 3.02}, "neighbours": {"U": "12 Al (4 at 3.02 and 8 at 3.16 Å) and 8 Fe at 3.34 Å", "Fe": "2 Fe at 2.49 Å, 8 Al (4 at 2.53 and 4 at 2.65 Å) and 2 U at 3.34 Å [icosahedron]", "Al1": "4 Fe at 2.65 Å, 9 Al (5 at 2.71 to 2.79 and 4 at 3.15 Å) and 1 U at 3.02 Å", "Al2": "4 Fe at 2.53 Å, 6 Al (2 at 2.71, 2 at 2.75 and 2 at 2.79 Å) and 2 U at 3.16 Å [distorted icosahedron]"}, "lowest_mixture_of_other_formulas": [{"formula": "UFe5Al7", "space_group": "Imm2", "share_of_atoms": 0.5, "formation_energy_eV_per_atom": -0.282, "structure_is_from": "the Materials Project"}, {"formula": "UFe3Al9", "space_group": "C2/m", "share_of_atoms": 0.5, "formation_energy_eV_per_atom": -0.282, "structure_is_from": "the Materials Project"}], "energy_above_that_mixture_meV_per_atom": -27}, "measured": ["The measured ordered moment of its Fe atoms is 1.08 μB, the antiferromagnetic component of a canted Fe moment, at 4.2 K, by neutron diffraction, on a single crystal (Paixao et al., Physical Review B, 1997).", "The measured Néel temperature of its Fe atoms is about 150 K (quoted by Paixao et al., Physical Review B, 1997).", "The measured direction of the moments of its Fe atoms is in the basal plane, at 4.2 K, by neutron diffraction, on a single crystal (Paixao et al., Physical Review B, 1997).", "An ordered moment that is measured by neutrons includes the orbital part, and in an antiferromagnet is lowered by zero-point fluctuations of the spins, while a calculated one is the spin within a sphere.", "Measured: density 5.83 g/cm³ (ThMn12 type)."], "structure": {"cell": {"a": 8.767, "c": 4.975}, "sites": [["U", "2a", 0, 0, 0], ["Fe", "8f", 0.25, 0.25, 0.25], ["Al", "8i", 0.3443, 0, 0], ["Al", "8j", 0.278, 0.5, 0]], "relaxed_in": "r²SCAN", "before_relaxation": {"source": "a calculated one from the Materials Project", "space_group": "I4/mmm", "cell": {"a": 8.715, "c": 4.997}, "sites": [["U", "2a", 0, 0, 0], ["Fe", "8f", 0.25, 0.25, 0.25], ["Al", "8i", 0.344, 0, 0], ["Al", "8j", 0.2793, 0.5, 0]]}}, "notes_on_the_results": {"notes": ["The formation energy is relative to α-U, ferromagnetic bcc Fe and fcc Al.", "The relaxed crystal is itself among the listed phases, one from the Materials Project, and the Materials Project or the COD lists a sample in its space group.", "The magnetic order is undecided, since most of the net moment is that of U spins, alone or in chains or layers, on which the other spins' couplings largely cancel, and no order was obtained that differs only in that these alternate.", "In its magnetic order, a distortion strains the crystal by up to 0.9% and shifts atoms by up to 0.02 Å, which is averaged out in the structure that is given."]}, "run_times": {"relaxation_and_ground_state": ["r²SCAN single point, 13 runs: from 18 s (13 atoms, 45 k-points, spin-polarised) to 4.5 min (13 atoms, 256 k-points, spin-polarised, light settings) on 4 vCPUs, summing to 24 min.", "r²SCAN single point, 2 runs (spin-polarised, light settings): 18 s (26 atoms, 128 k-points) and 41 s (13 atoms, 256 k-points) on one H100 GPU.", "r²SCAN single point, 7 runs (spin-polarised): from 23 s (13 atoms, 500 k-points) to 1.9 min (26 atoms, 128 k-points, light settings) on 16 vCPUs, summing to 5.7 min.", "r²SCAN relaxation (13 atoms, 256 k-points, spin-polarised, 5 steps): 14 s on one H100 GPU.", "r²SCAN relaxation (13 atoms, 180 k-points, spin-polarised, 5 steps): 86 s on 16 vCPUs (Intel Xeon).", "r²SCAN relaxation (13 atoms, 180 k-points, spin-polarised, 5 steps): 84 s on 4 vCPUs (Intel Xeon 6975P-C).", "r²SCAN single point with band energies (13 atoms, 500 k-points, bands at 224 k-points, spin-polarised): 11 s on one H100 GPU.", "r²SCAN single point with density of states (13 atoms, 162 k-points, 1,296-point k-mesh for the density of states, spin-polarised): 21 s on 16 vCPUs (AMD EPYC).", "r²SCAN+SOC single point with density of states (13 atoms, 162 k-points, 1,296-point k-mesh for the density of states): 2.7 min on 16 vCPUs (AMD EPYC).", "Together these used 4.4 vCPU-hours and 83 s of an H100."]}}